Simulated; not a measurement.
{"formula": "La12Y3In", "space_group": "P4/mmm", "property": "magnetic moments under pressure", "method": {"name": "r²SCAN, from cells of slightly less and more volume with the shape and atoms relaxed, at 0 K", "program": "dft", "known_error": "In our tests of r²SCAN on three strongly magnetic metals, the net moment's fall with pressure was within 12% of the measured one in two of them, but three times too small in YFe₂, and in 29 crystals whose d ln m/d ln V was 1 or more, another meta-GGA found no magnetic order in half, and typically differed by a factor of two in the rest."}, "notes": ["The remaining notes are on the crystal's structure and ground state.", "r²SCAN can give a metal moments that are too large, or that the real one lacks, and can choose the wrong order."], "values": {"log_moment_slope_with_log_volume": 1.31, "hydrostatic_bulk_modulus_GPa": 28.3}, "structure": {"cell": {"a": 5.263, "c": 21.1}, "sites": [["La", "1a", 0, 0, 0], ["La", "1b", 0, 0, 0.5], ["La", "2g", 0, 0, 0.2537], ["La", "4i", 0, 0.5, 0.1276], ["La", "4i", 0, 0.5, 0.3821], ["Y", "1c", 0.5, 0.5, 0], ["Y", "2h", 0.5, 0.5, 0.2535], ["In", "1d", 0.5, 0.5, 0.5]], "relaxed_in": "r²SCAN", "starting_structure": "a calculated one from the Alexandria database"}, "ground_state": {"method": "r²SCAN", "program": "dft", "energy_above_hull_meV_per_atom": 5, "magnetic_order": "antiferromagnetic"}, "notes_on_the_results": {"notes": ["With 2% less and more volume (steps of 0.02 in ln V), and the shape and atoms relaxed, in the same magnetic order, the pressure changes by +0.58 and −0.55 GPa, which is a bulk modulus of 28.3 GPa. Each 1% of volume changes a by 0.35% and c by 0.30%.", "The integral of the spin density's size, which is 0.60 μB per atom, changes by −2.77% when squeezed and by +2.45% when stretched, so d ln m/d ln V is 1.31."]}, "run_times": {"this_property": ["r²SCAN relaxation in a fixed cell, 5 runs (32 atoms, 100 k-points, spin-polarised): from 2.4 min (1 step) to 7.7 min (3 steps) on 16 vCPUs (Intel Xeon), summing to 23 min."]}}